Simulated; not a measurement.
{"formula": "C26H28Cl2N4O2RuS2", "space_group": "C2", "property": "orbital make-up of the electronic states", "method": {"name": "r²SCAN+rVV10, with Löwdin's projections of the states", "program": "our DFT code", "known_error": "In our tests on 61 crystals, our DFT code and VASP agreed within 0.05 eV on a centre and 1 point on a share nine times in ten, but another choice of orbitals often changes a share by 10 to 60% of itself, and typically moves a centre by 0.1 eV, or by 0.3 for an early metal's d and 0.7 for a metal's p."}, "notes": ["Our DFT code projects the states on free atoms' orbitals, made orthogonal by Löwdin's method, and our own script averages over energy, so counts and shares are approximate.", "A shell's centre is the mean energy of the middle 80% of its filled states, over all its element's atoms, and its marks are the means around their 10% and 90% points. Its count includes its share of the bonds, so a formally empty shell has one too.", "Energies are from the valence-band top, and states are counted down to −12 eV. A shell may have gaps between its marks, so its centre is a mean and needn't be a level. Weight in a distant band can pull a mark far out, and the centre too.", "The shares of the highest filled and the lowest empty state are means over any states that are degenerate with them. Those within 0.3 eV can differ, since a flatter band nearby can outweigh that state.", "The rest of the states lies in shells that aren't named, such as most elements' outer s, or in no orbital, as between the atoms. Most metals' empty p shells aren't projected on, so their neighbours' counts and shares take in part of that weight.", "The remaining notes are on the crystal's structure and ground state.", "In a crystal of molecules, the gap in r²SCAN+rVV10 was typically 35 to 45% narrower than by G₀W₀ in our tests."], "caution": "Some of these results are doubtful; see the notes after them.", "values": {"filled_shells": {"N 2p": {"electrons_per_atom": 3.6, "centre_eV": -5.02, "lower_mark_eV": -9.5, "upper_mark_eV": -1.2}, "H 1s": {"electrons_per_atom": 0.7, "centre_eV": -6.59, "lower_mark_eV": -10.5, "upper_mark_eV": -4.3}, "Ru 4d": {"electrons_per_atom": 7.0, "centre_eV": -1.69, "lower_mark_eV": -6.2, "upper_mark_eV": -0.1}, "C 2p": {"electrons_per_atom": 2.9, "centre_eV": -5.51, "lower_mark_eV": -9.7, "upper_mark_eV": -1.4}, "O 2p": {"electrons_per_atom": 4.8, "centre_eV": -3.7, "lower_mark_eV": -7.2, "upper_mark_eV": -1.8}, "S 3p": {"electrons_per_atom": 2.5, "centre_eV": -6.59, "lower_mark_eV": -8.6, "upper_mark_eV": -3.6}, "Cl 3p": {"electrons_per_atom": 5.1, "centre_eV": -4.18, "lower_mark_eV": -7.5, "upper_mark_eV": -2.6}}, "shares_within_0.3_eV_of_the_valence_band_top_percent": {"C 2p": 46, "Ru 4d": 34, "N 2p": 15, "O 2p": 1, "Cl 3p": 1, "S 3p": 1, "the rest": 2}, "shares_within_0.3_eV_of_the_conduction_band_bottom_percent": {"C 2p": 74, "N 2p": 18, "Ru 4d": 2, "Cl 3p": 1, "H 1s": 1, "the rest": 5}, "shares_of_the_highest_filled_state_percent": {"C 2p": 44, "Ru 4d": 36, "N 2p": 16, "Cl 3p": 1, "O 2p": 1, "S 3p": 1, "the rest": 2}, "shares_of_the_lowest_empty_state_percent": {"C 2p": 74, "N 2p": 18, "Ru 4d": 2, "Cl 3p": 1, "H 1s": 1, "the rest": 4}}, "structure": {"cell": {"a": 15.641, "b": 10.202, "c": 8.16, "beta": 94.87}, "sites": [["N", "4c", 0.0313, 0, 0.1653], ["N", "4c", 0.1323, 0.1458, 0.9949], ["H", "4c", 0.0347, 0.7369, 0.1844], ["H", "4c", 0.0508, 0.1618, 0.4154], ["H", "4c", 0.061, 0.5993, 0.6617], ["H", "4c", 0.0692, 0.4895, 0.0399], ["H", "4c", 0.0896, 0.3232, 0.4671], ["H", "4c", 0.1049, 0.0804, 0.6945], ["H", "4c", 0.1013, 0.5046, 0.2558], ["H", "4c", 0.1374, 0.8879, 0.253], ["H", "4c", 0.1465, 0.2176, 0.3355], ["H", "4c", 0.1567, 0.3957, 0.1277], ["H", "4c", 0.1617, 0.6989, 0.029], ["H", "4c", 0.1825, 0.2916, 0.849], ["H", "4c", 0.2011, 0.9428, 0.5401], ["H", "4c", 0.194, 0.4966, 0.8305], ["Ru", "2a", 0, 0.1607, 0], ["C", "4c", 0.016, 0.7825, 0.7528], ["C", "4c", 0.0261, 0.919, 0.7591], ["C", "4c", 0.0696, 0.7048, 0.667], ["C", "4c", 0.0841, 0.2472, 0.3726], ["C", "4c", 0.0948, 0.9755, 0.6855], ["C", "4c", 0.095, 0.4386, 0.1504], ["C", "4c", 0.1136, 0.9698, 0.1769], ["C", "4c", 0.1346, 0.7646, 0.5887], ["C", "4c", 0.149, 0.8987, 0.5999], ["C", "4c", 0.1696, 0.0483, 0.0953], ["C", "4c", 0.1964, 0.212, 0.934], ["C", "4c", 0.2237, 0.661, 0.0037], ["C", "4c", 0.2403, 0.5569, 0.9013], ["O", "4c", 0.0535, 0.379, 0.7419], ["S", "4c", 0.0218, 0.3114, 0.1966], ["Cl", "4c", 0.1983, 0.6706, 0.4685]], "relaxed_in": "r²SCAN+rVV10", "starting_structure": "a measured one from the Crystallography Open Database"}, "ground_state": {"method": "r²SCAN+rVV10", "program": "our DFT code", "energy_above_hull_meV_per_atom": 263, "magnetic_order": "none"}, "notes_on_the_results": {"notes": ["What a shell has below the lowest energy that is counted, as in the 2s bands of N, O and F, is left out, so its count can be short. That limit may run through a band here, so the marks and centres of H 1s may depend on it.", "The remaining notes are on the crystal's structure and ground state.", "Its volume ends 5% smaller than in the measured structure from which it began. The calculation leaves out thermal and zero-point expansion."]}, "run_times": {"this_property": ["Our DFT code, r²SCAN+rVV10 single point with density of states (65 atoms, 3×3×3 k-mesh, 7×7×7 k-mesh for the density of states): 2.9 min on 16 vCPUs (AMD EPYC)."]}}